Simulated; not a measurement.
{"formula": "ZrPd2Pt5", "space_group": "I4/mmm", "property": "electric field gradients and quadrupole couplings", "method": {"name": "r²SCAN", "program": "our DFT code", "known_error": "These runs use's own PAW data, which differ from the ground state's."}, "notes": ["The gradients are for atoms at rest. Vzz is the tensor's principal value of largest size. A coupling is the size of eQVzz/h, for the isotope's tabulated quadrupole moment Q (Stone, IAEA, INDC(NDS)-0833, 2021). A site's number counts its element's sites in the structure's order.", "Spin–orbit coupling is left out, which can move the gradients at and beside Pt. In our tests it moved some heavy elements' by next to nothing, and Bi's in Bi₂Se₃ by over half."], "caution": "Some of these results are doubtful; see the notes after them.", "structure": {"cell": {"a": 3.989, "c": 15.823}, "sites": [["Zr", "2a", 0, 0, 0], ["Pd", "4e", 0, 0, 0.2535], ["Pt", "2b", 0, 0, 0.5], ["Pt", "8g", 0, 0.5, 0.1245]], "relaxed_in": "r²SCAN", "starting_structure": "a guess, made by putting other elements into another crystal's structure, and relaxing or resizing it with learned potentials"}, "values": {"sites": {"Zr": {"Vzz_1e21_V_per_m2": -1.67, "asymmetry": 0.0, "isotope": "91Zr", "quadrupole_coupling_size_MHz": 7.09, "highest_NQR_line_MHz": 2.13}, "Pd": {"Vzz_1e21_V_per_m2": 1.22, "asymmetry": 0.0, "isotope": "105Pd", "quadrupole_coupling_size_MHz": 19.4, "highest_NQR_line_MHz": 5.82}, "Pt1": {"Vzz_1e21_V_per_m2": -8.84, "asymmetry": 0.0, "Vzz_axis": "along c"}, "Pt2": {"Vzz_1e21_V_per_m2": -4.33, "asymmetry": 0.29, "Vzz_axis": "at right angles to c"}}}, "ground_state": {"method": "r²SCAN", "program": "our DFT code", "energy_above_hull_meV_per_atom": 0, "magnetic_order": "none"}, "notes_on_the_results": {"notes": ["By Löwdin's projections in our DFT code, Pt1's d orbitals hold 8.93 electrons, and dxy + dx²−y² − (dxz + dyz)/2 − dz² is +0.04, with z along the axis of Vzz; Pt2's d orbitals hold 8.98 electrons, and dxy + dx²−y² − (dxz + dyz)/2 − dz² is +0.05, with z along the axis of Vzz. These counts move charge from anions to cations, so they compare only between sites with like neighbours, and to about 0.03 electron. A positive imbalance makes Vzz more positive, but uneven p orbitals, which aren't counted, often outweigh it.", "The gradient at Pd, Pt1 and Pt2 is what is left of large parts that cancel. In our repeats of gradients over 0.3 × 10²¹ V/m² that passed our other checks, our DFT code's and VASP's sizes differed by over a quarter at 3 of 36 sites of Pd.", "At Zr and Pd, a coarser mesh of k-points may change the gradient by up to a quarter, or by 0.04 × 10²¹ V/m² where it is small.", "We haven't compared a gradient at Pt1 and Pt2 with measurement, so the known error doesn't cover it."]}, "run_times": {"this_property": ["Our DFT code, r²SCAN single point with electric field gradients (8 atoms, 3,087 k-points): 70 s on 4 vCPUs (Intel Xeon).", "Our DFT code, r²SCAN single point with electric field gradients on a coarser k-mesh as a check (8 atoms, 1,600 k-points): 85 s on 4 vCPUs (Intel Xeon).", "Our DFT code, r²SCAN single point (8 atoms, 800 k-points): 26 s on 4 vCPUs (AMD EPYC).", "Together these used 12 vCPU-minutes."]}}